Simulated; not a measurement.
{"formula": "CaAl6(SO4)4(OH)12", "space_group": "R-3m", "property": "electronic permittivity and Born charges", "method": {"name": "HSE06 perturbation theory, with the ions held, on the structure from r²SCAN+rVV10", "program": "dft", "known_error": "In our tests of HSE06 on 19 crystals without moments, the electronic permittivity was typically 2% from the measured one, and at worst 35% too low, but no tested crystal was molecular or hydrogen-bonded."}, "notes": ["The indices and the reflectance, at normal incidence, hold well below the gap and above the vibrations, and the polarisability is by Clausius and Mossotti's relation. A single permittivity is a mean over directions, and the single index and the reflectance follow from the mean electronic permittivity. The principal indices are listed lowest first, and the birefringence is their spread.", "Tensors have x along a and y in the plane of a and b, and a Born tensor is that of the atom at its site's listed position, with a row for each direction of the field. An element's sites are numbered in the structure's order.", "The structure's stability wasn't tested in HSE06.", "The remaining notes are on the crystal's structure and ground state.", "The gap in r²SCAN+rVV10 is typically 20 to 30% too narrow, by our tests."], "structure": {"cell": {"a": 6.962, "c": 32.873}, "sites": [["Ca", "3a", 0, 0, 0], ["Al", "18h", 0.1653, 0.8347, 0.5842], ["H", "18h", 0.1339, 0.8661, 0.7239], ["H", "18h", 0.1445, 0.8555, 0.2199], ["S", "6c", 0, 0, 0.1519], ["S", "6c", 0, 0, 0.3429], ["O", "6c", 0, 0, 0.1963], ["O", "6c", 0, 0, 0.2986], ["O", "18h", 0.116, 0.884, 0.1368], ["O", "18h", 0.1159, 0.8841, 0.6419], ["O", "18h", 0.1213, 0.8787, 0.9353], ["O", "18h", 0.1298, 0.8702, 0.4267]], "relaxed_in": "r²SCAN+rVV10", "starting_structure": "a calculated one from the Materials Project"}, "values": {"electronic_permittivity": 2.51, "refractive_index": 1.59, "principal_refractive_indices": [1.579, 1.579, 1.596], "birefringence": 0.017, "reflectance_below_the_gap": 0.051, "electronic_polarisability_Å3_per_formula_unit": 36.8, "electronic_permittivity_tensor": [[2.49, 0, 0], [0, 2.49, 0], [0, 0, 2.55]], "born_charges_e": [{"site": "Ca", "mean": 2.59, "tensor": [[2.6, 0, 0], [0, 2.6, 0], [0, 0, 2.57]]}, {"site": "Al", "mean": 3.04, "tensor": [[3.11, -0.09, -0.58], [-0.09, 3.01, 0.33], [-0.04, 0.02, 3.0]]}, {"site": "H1", "mean": 0.59, "tensor": [[0.73, -0.17, 0.21], [-0.17, 0.53, -0.12], [0.3, -0.17, 0.52]]}, {"site": "H2", "mean": 0.57, "tensor": [[0.61, -0.1, 0.2], [-0.1, 0.5, -0.11], [0.29, -0.17, 0.61]]}, {"site": "S1", "mean": 3.58, "tensor": [[3.27, 0, 0], [0, 3.27, 0], [0, 0, 4.21]]}, {"site": "S2", "mean": 3.58, "tensor": [[3.53, 0, 0], [0, 3.53, 0], [0, 0, 3.66]]}, {"site": "O1", "mean": -1.51, "tensor": [[-1.06, 0, 0], [0, -1.06, 0], [0, 0, -2.4]]}, {"site": "O2", "mean": -1.5, "tensor": [[-1.18, 0, 0], [0, -1.18, 0], [0, 0, -2.15]]}, {"site": "O3", "mean": -1.48, "tensor": [[-1.64, 0.42, 0.6], [0.42, -1.16, -0.35], [0.52, -0.3, -1.65]]}, {"site": "O4", "mean": -1.54, "tensor": [[-1.89, 0.55, 0.53], [0.55, -1.25, -0.3], [0.39, -0.23, -1.47]]}, {"site": "O5", "mean": -1.53, "tensor": [[-1.54, -0.14, -0.12], [-0.14, -1.71, 0.07], [-0.12, 0.07, -1.34]]}, {"site": "O6", "mean": -1.47, "tensor": [[-1.47, -0.23, -0.23], [-0.23, -1.73, 0.13], [-0.2, 0.11, -1.21]]}]}, "ground_state": {"method": "r²SCAN+rVV10", "program": "dft", "energy_above_hull_meV_per_atom": 0, "magnetic_order": "none"}, "run_times": {"this_property": ["HSE06 single point (51 atoms, 16 k-points): 14 s on 16 vCPUs (AMD EPYC).", "HSE06 DFPT permittivity and Born charges with their ground state (51 atoms, 16 k-points, further k-points of its own for the field's response): 91 s on 32 vCPUs (Intel Xeon).", "Together these used 52 vCPU-minutes."]}}